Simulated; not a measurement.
{"step": "Al(CH3CH(CH2)CH3)F* → Al(CH3CH(CH2)CH3)* + F*", "abbreviations": {"CH3CH(CH2)CH3": "isobutyl, C4H9"}, "face": "Al₃Ti(110)", "about": "Part of a network of reactions for the thermal atomic layer deposition of Al3Ti on itself. The slab was cut from the crystal at rev-vdW-DF2's lattice (a = 3.833, c = 8.610 Å), and is 8.1 Å thick, with its lowest 57% of atoms held and Al outermost. In rev-vdW-DF2 it had the lowest surface energy of 23 endings of 9 low-index faces that aren't polar, each in its smallest cell, at chemical potentials midway between those of the film's equilibria with its two neighbouring solids. In rev-vdW-DF2's tests of this slab with Cl, CO and an adatom, a finer k-mesh than the energies' moved an energy of adsorption by up to 0.03 eV (1.9%), a wider cell (where the site was the same) by 0.007 eV (0.5%), and more held layers by 0.07 eV (4.5%), where the percentages are of those energies' mean size.", "method": "Plane-wave PAW DFT in our DFT code. rev-vdW-DF2 made the structures and vibrations, from starts that learned potentials proposed, and r²SCAN+rVV10, optB88-vdW and RPBE are single points on those structures. optB88-vdW is close kin to rev-vdW-DF2, so their agreement shows little, and RPBE has no dispersion, so it binds large fragments too weakly. A star marks what is adsorbed. Each fragment is alone in its cell on a clean face, where a film that grows is crowded and rough. Energies are electronic, with no zero-point energy unless they say so. The slab is Al66Ti18, with its lowest 48 atoms held, in a cell of 1.40 nm² by 27.5 Å, with a dipole correction. Its k-mesh is 2×2 shifted for structures and 3×3 shifted for energies, which are extrapolated from a Gaussian smearing of 0.2 eV. Each energy had a search for lower electronic states. rev-vdW-DF2's also tested for a magnet, and the other methods have spin only where it found one. Wavenumbers are with the slab held still, so by the reduced mass the stretch of a bond to one of its atoms is too low, by up to about half where that atom is much the lighter. Reactants and products are each at their lowest found, and apart, from runs that aren't among those timed here. Atoms count as bonded within 1.22 times the sum of their covalent radii plus 0.1 Å, and hollows of different stacking aren't told apart.", "search": "The learned potential PET-MAD began 18 scans and 40 guesses with the bonds half made, and refined the lowest, which it also tried at 24 other places. Another learned potential climbed from 32 copies of the lowest tops. DFT tried 4 of the lowest paths, and a lower one may exist. Moves between sites and conformers are taken to be faster than the step. One calculator jumped between all these structures, which is the likely cause of any warning on its trajectory's energy.", "known_errors": ["Against 15 barriers of small molecules on Ru, Rh, Ir and NiAl, derived from measurements (three are those of functionals that match molecular beams, one of them RPBE), the mean absolute error was 0.41 eV (46% of the mean size) in rev-vdW-DF2, 0.50 (55%) in r²SCAN+rVV10, 0.35 (39%) in optB88-vdW and 0.16 (18%) in RPBE. On average rev-vdW-DF2 put the 7 from the gas 0.56 eV (77%) too low, the 5 splittings on the surface 0.29 eV (31%) too low and the 3 recombinations 0.28 eV (22%) too high. In rev-vdW-DF2, 29 differences between them of over 0.2 eV (0.87 on average) were 58% off, and 86% had the right sign. So rev-vdW-DF2 missed our pass mark (0.2 eV and 25%, with differences under 50% off and 85% right in sign). RPBE met it. Trends between faces are barely tested. No measured case had a halogen, a precursor or a large ligand, or was on Mo or a silicide.", "In all 26 whole reactions that were checked against tabulated enthalpies (of metal halides, carbonyls and RuO₄), all four methods put the way from the gaseous precursor to the film too far uphill, by a mean 1.6 to 1.9 eV a molecule (47% to 57% of the mean size). Their spread doesn't show this error, and how it's shared among the steps is unknown.", "A random 162 steps were searched again on PET-MAD alone, about three times as hard and from another seed. In rev-vdW-DF2 its top was over 0.1 eV lower (about 14% of a typical barrier) in 24, and that much higher in 11. Only 10 of the lower ones were converged saddles that lead to the products, and those were at most 0.5 eV lower.", "As a test of the program alone, VASP made r²SCAN+rVV10 single points on the same structures for 1099 steps of smaller fragments without spin. Its barriers differed from our DFT code's by a mean 0.004 eV (0.6% of their mean size), and by at most 0.03."], "outcome": "The top is a saddle that was converged on DFT's forces, with a negative curvature along its mode. DFT relaxations from its two sides gave the structures before and after it. Those could stop at 0.05 eV/Å, so either may be a shelf and no true minimum.", "top_above_the_reactants_eV": {"rev-vdW-DF2": 0.52, "r²SCAN+rVV10": 0.6, "optB88-vdW": 0.52, "RPBE": 0.52, "range": "0.08 eV, 15% of their mean size (0.08 eV without RPBE)"}, "reaction_energy_eV": {"rev-vdW-DF2": 0.44, "r²SCAN+rVV10": 0.47, "optB88-vdW": 0.45, "RPBE": 0.39, "range": "0.08 eV, 18% of their mean size (0.03 eV without RPBE)", "signs": "agree"}, "rates": {"about": "By transition-state theory, at kT/h over the highest in free energy of the top and the two sides, with no tunnelling, diffusion or count of equivalent paths. Where two fragments meet, a constant is per site, and is to be multiplied by both coverages. The adsorbate's atoms vibrate harmonically on a rigid slab, with imaginary modes and those under 50 cm⁻¹ raised to that, which understates the entropy of what is loosely bound.", "°C": [200, 300, 400], "forward": {"rev-vdW-DF2_zero_point_change_to_the_top_eV": -0.01, "rev-vdW-DF2_prefactor_over_the_top_at_300_°C_per_s": "7.7e+12", "log10_rate_constant_per_s": {"rev-vdW-DF2": [7.4, 8.4, 9.1], "r²SCAN+rVV10": [6.6, 7.7, 8.5], "optB88-vdW": [7.4, 8.4, 9.1], "RPBE": [7.4, 8.4, 9.1], "range": [0.8, 0.7, 0.6], "range_without_RPBE": [0.8, 0.7, 0.6]}}, "backward": {"rev-vdW-DF2_zero_point_change_to_the_top_eV": -0.01, "rev-vdW-DF2_prefactor_over_the_top_at_300_°C_per_s": "4.4e+12", "log10_rate_constant_per_s": {"rev-vdW-DF2": [11.8, 12.0, 12.1], "r²SCAN+rVV10": [11.2, 11.5, 11.7], "optB88-vdW": [11.9, 12.1, 12.2], "RPBE": [11.3, 11.5, 11.7], "range": [0.7, 0.6, 0.5], "range_without_RPBE": [0.7, 0.6, 0.5]}}}, "in_rev-vdW-DF2": {"apart": {"Al(CH3CH(CH2)CH3)F*": "Al to 4 Al and 1 Ti; F to 1 Al", "Al(CH3CH(CH2)CH3)*": "Al to 4 Al and 1 Ti", "F*": "F to 2 Al"}, "along_the_path": {"before": {"eV_against_the_top_on_the_structures_mesh": -0.49, "parting_Al1–F15_Å": 1.89, "bonded": "Al to 4 Al and 1 Ti; F to 1 Al"}, "top": {"eV_against_the_top_on_the_structures_mesh": 0.0, "parting_Al1–F15_Å": 2.72, "bonded": "Al to 4 Al and 1 Ti; F to 2 Al"}, "after": {"eV_against_the_top_on_the_structures_mesh": -0.03, "parting_Al1–F15_Å": 2.81, "bonded": "Al to 4 Al and 1 Ti; F to 2 Al"}}, "at_the_top": {"bonds_to_the_slab_Å": {"Al1–Ti(s)": [2.57], "Al1–Al(s)": [2.81, 2.86, 2.96, 3.09], "F15–Al(s)": [1.81, 2.26]}, "own_bonds_Å": {"Al1–C2": 1.99, "C2–C5": 1.54, "C5–C7": 1.53, "C5–C11": 1.53}, "bader_charge_e": -0.98, "bader_charges_e": {"Al1": 0.69, "C2": -0.68, "C5": 0.09, "C7": 0.02, "C11": 0.01, "F15": -0.97}, "work_function_eV": {"clean": 4.3, "with_it": 4.16}, "d_band_centre_of_the_bonded_atoms_when_clean_eV": 1.23, "largest_move_of_a_slab_atom_Å": 0.15, "wavenumbers_cm-1": "84i 27 35 57 67 101 131 159 179 221 252 281 340 366 408 481 579 643 787 896 939 946 997 1004 1150 1161 1180 1286 1312 1346 1363 1384 1421 1434 1438 1450 2872 2890 2901 2903 2941 2967 2975 2996 3008", "structure_Å": "Al1 0.00 0.00 1.28; C2 -0.07 0.17 3.26; H3 0.79 -0.41 3.65; H4 0.15 1.23 3.48; C5 -1.36 -0.26 4.00; H6 -1.23 0.00 5.07; C7 -1.60 -1.76 3.91; H8 -1.81 -2.07 2.87; H9 -0.73 -2.34 4.26; H10 -2.47 -2.06 4.52; C11 -2.58 0.51 3.48; H12 -3.48 0.27 4.07; H13 -2.42 1.60 3.53; H14 -2.79 0.25 2.43; F15 0.55 -2.65 1.50; Ti(s) 0.23 -0.08 -1.27; Al(s) 1.62 2.11 -0.02; Al(s) -1.13 -2.30 0.02; Al(s) -1.17 2.18 -0.04; Al(s) 1.65 -2.32 0.10"}}, "run_times": ["a search for a fragment's poses with the learned potential PET-MAD (99 atoms): 727 s on 16 vCPUs (AMD EPYC).", "a search for a step's saddles with the learned potential PET-MAD (99 atoms): 1,908 s on 16 vCPUs (Intel Xeon).", "rev-vdW-DF2 search for a saddle and its ends in our DFT code, with the learned potential PET-MAD choosing the steps, 2 runs (99 atoms): 261 to 1,280 s each on 16 vCPUs (AMD EPYC, Intel Xeon).", "rev-vdW-DF2 relaxation of a slab in our DFT code (84 atoms): 22 s on 16 vCPUs (AMD EPYC).", "rev-vdW-DF2 single point on a slab in our DFT code, with a search for lower electronic states, 3 runs (84 to 99 atoms): 15 to 333 s each on 16 vCPUs (AMD EPYC, Intel Xeon).", "r²SCAN+rVV10 single point on a slab in our DFT code, with a search for lower electronic states, 2 runs (84 to 99 atoms): 85 to 220 s each on 16 vCPUs (AMD EPYC, Intel Xeon).", "optB88-vdW single point on a slab in our DFT code, with a search for lower electronic states, 2 runs (84 to 99 atoms): 29 to 47 s each on 16 vCPUs (AMD EPYC).", "RPBE single point on a slab in our DFT code, with a search for lower electronic states, 2 runs (84 to 99 atoms): 21 to 43 s each on 16 vCPUs (AMD EPYC).", "searches for saddles and their ends with a learned potential, and not DFT (99 atoms): 31 s on one shared H100.", "rev-vdW-DF2 force constants of an adsorbate by finite differences in our DFT code, 3 runs (99 atoms): 460 to 660 s each on 16 vCPUs (AMD EPYC, Intel Xeon)."]}